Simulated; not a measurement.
{"formula": "PtRuO4", "space_group": "I4_1md", "property": "orbital make-up of the electronic states", "method": {"name": "r²SCAN, with Löwdin's projections of the states", "program": "our DFT code", "known_error": "In our tests on 61 crystals, our DFT code and VASP agreed within 0.05 eV on a centre and 1 point on a share nine times in ten, but another choice of orbitals often changes a share by 10 to 60% of itself, and typically moves a centre by 0.1 eV, or by 0.3 for an early metal's d and 0.7 for a metal's p."}, "notes": ["Our DFT code projects the states on free atoms' orbitals, made orthogonal by Löwdin's method, and our own script averages over energy, so counts and shares are approximate.", "A shell's centre is the mean energy of the middle 80% of its filled states, over all its element's atoms, and its marks are the means around their 10% and 90% points. Its count includes its share of the bonds, so a formally empty shell has one too.", "What a shell has below the lowest energy that is counted, as in the 2s bands of N, O and F, is left out, so its count can be short.", "Energies are from the valence-band top, and states are counted down to −12 eV. A shell may have gaps between its marks, so its centre is a mean and needn't be a level. Weight in a distant band can pull a mark far out, and the centre too.", "The shares of the highest filled and the lowest empty state are means over any states that are degenerate with them. Those within 0.3 eV can differ, since a flatter band nearby can outweigh that state.", "The rest of the states lies in shells that aren't named, such as most elements' outer s, or in no orbital, as between the atoms. Most metals' empty p shells aren't projected on, so their neighbours' counts and shares take in part of that weight.", "These states are calculated without spin–orbit coupling, which would split Pt 5d.", "The remaining notes are on the crystal's structure and ground state.", "The magnetic orders were compared without spin–orbit coupling, which is strong on Ru, and can change which is lowest.", "r²SCAN can choose the wrong magnetic order, or give one to a crystal that really has none."], "caution": "The crystal's structure or ground state is in some doubt; see the notes after the results.", "structure": {"cell": {"a": 6.399, "c": 6.276}, "sites": [["Pt", "4a", 0, 0, 0], ["Ru", "4a", 0, 0, 0.4962], ["O", "8b", 0, 0.3058, 0.5008], ["O", "8b", 0, 0.3104, 0.9954]], "relaxed_in": "r²SCAN", "starting_structure": "a calculated one from the Alexandria database"}, "values": {"filled_shells": {"Pt 5d": {"electrons_per_atom": 7.6, "centre_eV": -4.7, "lower_mark_eV": -8.1, "upper_mark_eV": -1.5}, "Ru 4d": {"electrons_per_atom": 5.9, "centre_eV": -3.52, "lower_mark_eV": -7.8, "upper_mark_eV": -0.7}, "O 2p": {"electrons_per_atom": 4.8, "centre_eV": -4.99, "lower_mark_eV": -8.0, "upper_mark_eV": -1.6}}, "shares_within_0.3_eV_of_the_valence_band_top_percent": {"O 2p": 46, "Ru 4d": 35, "Pt 5d": 17, "the rest": 2}, "shares_within_0.3_eV_of_the_conduction_band_bottom_percent": {"Ru 4d": 59, "O 2p": 29, "Pt 5d": 8, "the rest": 4}, "shares_of_the_highest_filled_state_percent": {"O 2p": 54, "Pt 5d": 23, "Ru 4d": 21, "the rest": 2}, "shares_of_the_lowest_empty_state_percent": {"Ru 4d": 63, "O 2p": 25, "Pt 5d": 7, "the rest": 5}}, "ground_state": {"method": "r²SCAN", "program": "our DFT code", "energy_above_hull_meV_per_atom": 0, "magnetic_order": "antiferromagnetic"}, "notes_on_the_results": {"notes": ["The remaining notes are on the crystal's structure and ground state.", "Without a U, the gap in r²SCAN of a compound with moments on an open d shell can be several times too narrow."]}, "run_times": {"this_property": ["Our DFT code, r²SCAN single point with density of states (12 atoms, 7×7×7 k-mesh, 13×13×13 k-mesh for the density of states, spin-polarised): 84 s on 16 vCPUs (AMD EPYC)."]}}